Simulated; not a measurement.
{"formula": "Co3B7O13Br", "space_group": "F222", "property": "surface energy and band edges", "of": {"face": "(0 0 1)", "terminations": ["4 O, with 4 B at 0.20 Å beneath it as cut", "4 O, with Co4B2Br2 at 0.84 Å beneath it as cut"]}, "method": {"name": "r²SCAN+U (U = 2.3 eV on Co) on a slab", "program": "dft"}, "notes": ["The slab's two sides differ, so its energy and stress are their means, and any pair of numbers is in the order of the terminations.", "With a U, the d or f electrons at a face may have several states, and no other was sought.", "The slab is bare and stoichiometric. A learned potential (PET-OMat) chose its cut.", "The remaining notes are on the crystal's structure and ground state.", "In our tests on oxides, the gap in r²SCAN with a U missed measured ones by 0.5 eV on average, and was about as often too wide as too narrow.", "r²SCAN+U can choose the wrong magnetic order, or give one to a crystal that really has none.", "With a U, an order of the d orbitals can distort a crystal far more than it really does."], "caution": "Some of these results are doubtful; see the notes after them.", "values": {"mean_surface_energy_J_per_m2": null, "ionisation_energy_eV": null, "electron_affinity_eV": null}, "structure": {"cell": {"a": 12.067, "b": 12.085, "c": 12.095}, "sites": [["Co", "8e", 0.2411, 0, 0], ["Co", "8f", 0, 0.2646, 0], ["Co", "8g", 0, 0, 0.242], ["B", "8h", 0.25, 0.25, 0.0002], ["B", "8i", 0.25, 0.5004, 0.25], ["B", "8j", 0.0003, 0.25, 0.25], ["B", "16k", 0.17, 0.1693, 0.33], ["B", "16k", 0.1695, 0.1704, 0.8304], ["O", "4c", 0.25, 0.25, 0.25], ["O", "4d", 0.25, 0.25, 0.75], ["O", "16k", 0.0697, 0.1532, 0.7694], ["O", "16k", 0.0702, 0.2304, 0.3469], ["O", "16k", 0.1528, 0.0695, 0.269], ["O", "16k", 0.1525, 0.2311, 0.9304], ["O", "16k", 0.2304, 0.0702, 0.847], ["O", "16k", 0.2309, 0.1525, 0.4301], ["Br", "4a", 0, 0, 0], ["Br", "4b", 0, 0, 0.5]], "relaxed_in": "r²SCAN+U (U = 2.3 eV on Co)", "starting_structure": "a calculated one from the Materials Cloud three-dimensional crystals database, as copied in the data set Massive Atomic Diversity", "slab": {"atoms": 144, "thickness_A": 18.1, "surface_cell": {"a": 8.54, "b": 8.54, "gamma": 90.1}}}, "ground_state": {"method": "r²SCAN+U", "program": "dft", "energy_above_hull_meV_per_atom": 9, "magnetic_order": "antiferromagnetic"}, "notes_on_the_results": {"notes": ["As cut, the slab has an electric field inside, from a polar cut or from charge that passes between its sides, and it wasn't relaxed. Another termination of this face needn't have one. Such a field tilts a slab's levels, and makes its energy depend on its thickness. So its figures are unreliable, and none is given as a value.", "The cut breaks 5.5 B–O (1.43 Å), 5.5 Co–O (2.04 Å) and 2.7 Co–Br (2.93 to 3.12 Å) bonds per nm², for the two new faces together.", "The remaining notes are on the crystal's structure and ground state.", "The crystal's relaxation began in space group F-43c with 48 atoms in the primitive cell, and didn't keep that symmetry.", "The crystal lies 9 meV per atom above another structure of this formula, in space group Pca2_1."], "on_the_method": {"known_error": "None applies, since it gives no value."}}, "run_times": {"this_property": ["The learned potential PET-OMat, first guess at the structure, which DFT may not use (48 atoms): 19 s on 4 vCPUs (AMD EPYC).", "The learned potential PET-OMat, screening and relaxations of candidate slabs, 8 runs: from 7 s (at most 96 atoms) to 18 min (at most 200 atoms, 8 faces) on 16 vCPUs, summing to 51 min.", "r²SCAN+U relaxation in a fixed cell, 9 runs (spin-polarised): from 3.6 min (96 atoms, 4 k-points, cell with vacuum, 9 steps) to 27 min (240 atoms, 4 k-points, cell with vacuum, 11 steps) on 16 vCPUs, summing to 97 min.", "r²SCAN+U single point, 17 runs (spin-polarised): from 48 s (48 atoms, 36 k-points) to 47 min (144 atoms, 49 k-points, cell with vacuum) on 16 vCPUs, summing to 2.7 h.", "r²SCAN+U single point, 2 runs (144 atoms, 49 k-points, spin-polarised, cell with vacuum): 30 to 48 min each on 32 vCPUs.", "r²SCAN+U single point with band energies, 3 runs (spin-polarised): from 25 s (48 atoms, 16 k-points, bands at 1 k-point) to 25 min (240 atoms, 6 k-points, bands at 17 k-points, cell with vacuum) on 16 vCPUs, summing to 40 min.", "HSE06 single point with band energies (48 atoms, 16 k-points, bands at 2 k-points, spin-polarised): 3.4 min on 16 vCPUs (AMD EPYC).", "Together these used 136 vCPU-hours.", "These runs were for 6 cuts of its faces together."]}}